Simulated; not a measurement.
{"molecule": "Mo(C6H6)(CO)2", "what": "How (benzene)dicarbonylmolybdenum ionises, takes up an electron and breaks into ions, in the gas", "formula": "C8H6MoO2", "ligands": {"C6H6": "benzene", "CO": "carbonyl"}, "about": "Each species is calculated as one molecule in vacuum, in its lowest form found. Molecules are chosen to fill series, and some have never been made.", "series": ["The ions of M(C6H6)(CO)2, in the gas", "The ions of Mo(CO)2L (L neutral), in the gas", "The ions of Mo(C6H6)(CO)ₙ, in the gas", "Ions by the loss of C6H6 from M(C6H6)(CO)2, in the gas", "Ions by the loss of L from Mo(CO)2L (L neutral), in the gas", "Ions by the loss of C6H6 from Mo(C6H6)(CO)ₙ, in the gas", "Ions by the loss of CO from M(C6H6)(CO)2, in the gas", "Ions by the loss of CO from Mo(CO)2L (L neutral), in the gas", "Ions by the loss of CO from Mo(C6H6)(CO)ₙ, in the gas"], "method": {"program": "PySCF 2.15.1, with density fitting. Our own code converges most of its orbitals, by direct minimisation, moves the atoms, and does some of its sums in a faster order.", "structures": "Relaxed in ωB97X-D3(BJ) and def2-TZVP (def2-SVP on C and H past 12 atoms), with core potentials beyond Kr, and with diffuse s and p functions for an anion. Differences of its forces gave the harmonic vibrations. Hirshfeld's charges and spins rest on spherical, spin-restricted Hartree–Fock atoms in their ground configurations, with fractional fillings.", "search": "A neutral's shapes, conformers and spins were searched with the learned potential OrbMol-v2, and then with DFT. Each ion was relaxed in its likely spins, first in def2-SVP, from the neutral's structure, from forms that the potential proposed and, with up to 8 atoms, from stretched and bent ones. It's the lowest form that any start reached, even if its bonds changed. Other isomers weren't searched for, and may lie lower.", "energies": "Differences of single points on those structures, with all electrons and scalar relativity (X2C), in x2c-TZVPPall with diffuse s, p and d functions (on H, x2c-TZVPall with a diffuse s). Each electronic state is the lowest found in ωB97X-D3(BJ), and the other methods start from it. Open shells are unrestricted, and so is a singlet where that was found to lower it. The main method is ωB97M-V, whose VV10 term is added after convergence, and B2GP-PLYP is a double hybrid. Each species has the spin that is lowest in ωB97M-V, unless all three other functionals put another lower. PBE0, and r²SCAN more so, tend to spread a hole or an extra electron too widely, which makes such ions too stable. An anion counts only if it holds its electron, in ωB97M-V and at its own structure, since the energy of one that doesn't depends on the basis.", "shared_terms": "Every method's value includes the same spin–orbit shift, from two-component X2C with Boettger's screening, in a split-valence basis, with 30% exact and 70% non-collinear Slater exchange, whose spin part is scaled where a transition metal's spin would otherwise change. In tests that scaling itself lowered a state by up to 0.14 eV (2% of an ionisation energy), and which states had it isn't recorded. The shift can also miss much of a degenerate level's lowering, which matters most in small radicals of heavy metals. Adiabatic values and thresholds are for 0 K, with the same unscaled zero-point energies. Vertical ones have none. An affinity is positive where the anion lies below the neutral.", "neutrals_whose_search_was_refined_in_PBE0-D3(BJ)_in_dft": ["Mo(C6H6)(CO)2", "Mo(CO)2", "C6H6", "CO"]}, "checks_against_measurements": ["On 24 measured vertical ionisation energies of transition metals' compounds (d⁰ and d¹⁰ halides and oxides, metallocenes and two carbonyls), ωB97M-V is off by a mean of 0.22 eV (2.3%), which passes the limit of 5% that was set beforehand, as do its trends. It had no case like this one, so this counts as unchecked.", "On 23 measured adiabatic ionisation energies of transition metals' compounds (small oxides, carbonyls, Cp compounds and three monofluorides), ωB97M-V is off by a mean of 0.22 eV (2.9%), which passes the limit of 5% that was set beforehand, as do its trends. It had no case like this one, so this counts as unchecked.", "On 36 measured adiabatic electron affinities of transition metals' compounds (mostly oxides and carbonyls, with only two halides), ωB97M-V is off by a mean of 0.20 eV (9.8%), which passes the limit of 12% that was set beforehand, as do its trends. It had no case like this one, so this counts as unchecked.", "On 14 measured vertical detachment energies (two thirds of them of metal halides' closed-shell anions), ωB97M-V is off by a mean of 0.13 eV (2.7%), but that is too few to judge. It gave no value for 1 more. Its mean signed error is -2.0%, and its largest is 0.22 eV. Its differences between related molecules are 17% off, and 5 of the 5 that are clearly not zero have the right sign. The other methods' mean errors are PBE0-D3(BJ) 11.1% on 14, r²SCAN-D4 15.0% on 14, B2GP-PLYP-D3(BJ) 5.4% on 14, CCSD(T) 1.2% on 14.", "On 16 measured thresholds of dissociative ionisation (of halomethanes, three hydrides and three carbonyls), ωB97M-V is off by a mean of 0.25 eV (2.1%), which passes the limit of 3% that was set beforehand, as do its trends. It had no case like this one, so this counts as unchecked.", "Vertical affinities and the other thresholds have no check of their own."], "check_of_the_search": "120 of these molecules, of up to 25 atoms, were drawn at random and calculated again from other starts, with twice the search. Of 63 main-group ones, 59 kept their ionisation energies and adiabatic affinity within 0.05 eV (about 0.5% of an ionisation energy), and in 1 a value changed by over 0.2 eV or only one search found the ion. Of 57 with a transition metal, 54 kept their ionisation energies and adiabatic affinity within 0.05 eV (about 0.5% of an ionisation energy), and in none a value changed by over 0.2 eV or only one search found the ion.", "check_in_a_second_code": "Psi4 1.11 repeated ωB97M-V's single points for 56 small molecules drawn at random, from its own first guess and with no search for the electronic state. Of 99 adiabatic ionisation energies and affinities, 88 agree within 0.02 eV (about 0.2% of an ionisation energy, or 1% of an affinity), and 9 differ by over 0.1 eV. In 8 of those Psi4's total energies are the higher, as they would be if it stopped in a higher state. The median difference is 0.3 meV. ", "doubts": ["Some of these results are doubtful; see the notes after them."], "ionisation": {"vertical_ionisation_energy": {"eV": {"ωB97M-V": 6.92, "PBE0-D3(BJ)": 7.06, "r²SCAN-D4": 7.14, "B2GP-PLYP-D3(BJ)": 7.26}, "agreement": "They agree on its sign, and span 0.34 eV (5% of ωB97M-V's).", "of_which_eV": {"spin–orbit": 0.0}}, "adiabatic_ionisation_energy": {"eV": {"ωB97M-V": 6.62, "PBE0-D3(BJ)": 6.86, "r²SCAN-D4": 6.97, "B2GP-PLYP-D3(BJ)": 7.06}, "agreement": "They agree on its sign, and span 0.44 eV (7% of ωB97M-V's).", "of_which_eV": {"zero-point": 0.0, "spin–orbit": 0.0}}, "the_ion's_relaxation_from_the_neutral's_structure_in_ωB97M-V_eV": -0.29, "the_orbital_that_is_emptied_in_ωB97M-V": {"percent_on": {"Mo 4d": 74, "C 2p": 12, "O 2p": 10}, "rms_radius_Å": 1.7, "without_that_electron_it_is_a": "doublet"}}, "attachment": {"vertical_electron_affinity": {"eV": {"ωB97M-V": 0.82, "PBE0-D3(BJ)": 0.99, "r²SCAN-D4": 1.09, "B2GP-PLYP-D3(BJ)": 1.07}, "agreement": "They agree on its sign, and span 0.27 eV (33% of ωB97M-V's).", "of_which_eV": {"spin–orbit": 0.0}}, "adiabatic_electron_affinity": {"eV": {"ωB97M-V": 1.04, "PBE0-D3(BJ)": 1.23, "r²SCAN-D4": 1.37, "B2GP-PLYP-D3(BJ)": 1.33}, "agreement": "They agree on its sign, and span 0.33 eV (32% of ωB97M-V's).", "of_which_eV": {"zero-point": 0.08, "spin–orbit": 0.0}}, "anion's_vertical_detachment_energy": {"eV": {"ωB97M-V": 1.27, "PBE0-D3(BJ)": 1.43, "r²SCAN-D4": 1.51, "B2GP-PLYP-D3(BJ)": 1.5}, "agreement": "They agree on its sign, and span 0.24 eV (19% of ωB97M-V's).", "of_which_eV": {"spin–orbit": 0.0}}, "the_ion's_relaxation_from_the_neutral's_structure_in_ωB97M-V_eV": -0.14, "the_extra_electron's_orbital_in_the_relaxed_anion_in_ωB97M-V": {"percent_on": {"Mo 4d": 39, "C 2p": 35, "Mo 5s": 12, "O 2p": 9, "beyond the free atoms' filled and partly filled shells": 5}, "rms_radius_Å": 2.1, "without_that_electron_it_is_a": "singlet"}}, "breaking": {"a_threshold_is": "The least energy that an electron has to bring, for two parts at rest in their lowest forms. An ion can appear later than that, since no barrier or rate of breaking is calculated, and attachment happens only at the molecule's resonances, which aren't calculated either. A negative threshold means that the step gives out energy. To break a bond into neutrals or an ion pair, an electron usually has to excite the molecule first, which can take several eV more than the energy given. Only the breaks that are listed were calculated, and another, such as one within a ligand or the loss of H2 or HX, may need less.", "breaks": [{"parts": [{"species": "Mo(CO)2", "name": "dicarbonylmolybdenum", "spins": {"Mo(CO)2": "triplet", "Mo(CO)2⁺": "sextet", "Mo(CO)2⁻": "doublet"}, "in_ωB97M-V_eV": {"adiabatic ionisation energy": 6.62, "adiabatic electron affinity": 1.09}}, {"species": "C6H6", "name": "benzene", "spins": {"C6H6": "singlet", "C6H6⁺": "doublet"}, "in_ωB97M-V_eV": {"adiabatic ionisation energy": 9.08}, "notes": ["No form of C6H6⁻ was found that holds its electron and lies less than 1 eV above C6H6, in ωB97X-D3(BJ) and without zero-point energy."]}], "thresholds": [{"bond dissociation energy at 0 K": "Mo(C6H6)(CO)2 → Mo(CO)2 + C6H6", "eV": {"ωB97M-V": 2.96, "PBE0-D3(BJ)": 2.89, "r²SCAN-D4": 2.83, "B2GP-PLYP-D3(BJ)": 3.29}, "agreement": "They agree on its sign, and span 0.46 eV (16% of ωB97M-V's).", "of_which_eV": {"zero-point": -0.07, "spin–orbit": 0.0}}, {"dissociative ionisation": "e⁻ + Mo(C6H6)(CO)2 → Mo(CO)2⁺ + C6H6 + 2 e⁻", "eV": {"ωB97M-V": 9.58, "PBE0-D3(BJ)": 9.97, "r²SCAN-D4": 10.16, "B2GP-PLYP-D3(BJ)": 10.41}, "agreement": "They agree on its sign, and span 0.83 eV (9% of ωB97M-V's).", "of_which_eV": {"zero-point": -0.11, "spin–orbit": 0.0}, "dissociation_energy_of_Mo(C6H6)(CO)2⁺_into_these_in_ωB97M-V_eV": 2.96}, {"dissociative ionisation": "e⁻ + Mo(C6H6)(CO)2 → Mo(CO)2 + C6H6⁺ + 2 e⁻", "eV": {"ωB97M-V": 12.04, "PBE0-D3(BJ)": 11.95, "r²SCAN-D4": 11.85, "B2GP-PLYP-D3(BJ)": 12.43}, "agreement": "They agree on its sign, and span 0.58 eV (5% of ωB97M-V's).", "of_which_eV": {"zero-point": -0.14, "spin–orbit": 0.0}, "dissociation_energy_of_Mo(C6H6)(CO)2⁺_into_these_in_ωB97M-V_eV": 5.42}, {"dissociative attachment": "e⁻ + Mo(C6H6)(CO)2 → Mo(CO)2⁻ + C6H6", "eV": {"ωB97M-V": 1.87, "PBE0-D3(BJ)": 1.62, "r²SCAN-D4": 1.45, "B2GP-PLYP-D3(BJ)": 1.94}, "agreement": "They agree on its sign, and span 0.49 eV (26% of ωB97M-V's).", "of_which_eV": {"zero-point": -0.08, "spin–orbit": 0.0}, "dissociation_energy_of_Mo(C6H6)(CO)2⁻_into_these_in_ωB97M-V_eV": 2.91}, {"ion pair": "e⁻ + Mo(C6H6)(CO)2 → Mo(CO)2⁻ + C6H6⁺ + e⁻", "eV": {"ωB97M-V": 10.95, "PBE0-D3(BJ)": 10.68, "r²SCAN-D4": 10.46, "B2GP-PLYP-D3(BJ)": 11.08}, "agreement": "They agree on its sign, and span 0.62 eV (6% of ωB97M-V's).", "of_which_eV": {"zero-point": -0.15, "spin–orbit": 0.0}}]}, {"parts": [{"species": "Mo(C6H6)(CO)", "name": "(benzene)(carbonyl)molybdenum", "spins": {"Mo(C6H6)(CO)": "singlet", "Mo(C6H6)(CO)⁺": "doublet", "Mo(C6H6)(CO)⁻": "doublet"}, "in_ωB97M-V_eV": {"adiabatic ionisation energy": 6.29, "adiabatic electron affinity": 0.59}}, {"species": "CO", "name": "carbon monoxide", "spins": {"CO": "singlet", "CO⁺": "doublet"}, "in_ωB97M-V_eV": {"adiabatic ionisation energy": 14.21}, "notes": ["No form of CO⁻ was found that holds its electron and lies less than 1 eV above CO, in ωB97X-D3(BJ) and without zero-point energy."]}], "thresholds": [{"bond dissociation energy at 0 K": "Mo(C6H6)(CO)2 → Mo(C6H6)(CO) + CO", "eV": {"ωB97M-V": 1.86, "PBE0-D3(BJ)": 2.22, "r²SCAN-D4": 2.37, "B2GP-PLYP-D3(BJ)": 2.18}, "agreement": "They agree on its sign, and span 0.51 eV (27% of ωB97M-V's).", "of_which_eV": {"zero-point": -0.11, "spin–orbit": 0.0}}, {"dissociative ionisation": "e⁻ + Mo(C6H6)(CO)2 → Mo(C6H6)(CO)⁺ + CO + 2 e⁻", "eV": {"ωB97M-V": 8.15, "PBE0-D3(BJ)": 8.62, "r²SCAN-D4": 8.84, "B2GP-PLYP-D3(BJ)": 8.8}, "agreement": "They agree on its sign, and span 0.69 eV (8% of ωB97M-V's).", "of_which_eV": {"zero-point": -0.1, "spin–orbit": 0.0}, "dissociation_energy_of_Mo(C6H6)(CO)2⁺_into_these_in_ωB97M-V_eV": 1.53}, {"dissociative ionisation": "e⁻ + Mo(C6H6)(CO)2 → Mo(C6H6)(CO) + CO⁺ + 2 e⁻", "eV": {"ωB97M-V": 16.07, "PBE0-D3(BJ)": 16.2, "r²SCAN-D4": 16.2, "B2GP-PLYP-D3(BJ)": 16.21}, "agreement": "They agree on its sign, and span 0.14 eV (1% of ωB97M-V's).", "of_which_eV": {"zero-point": -0.1, "spin–orbit": 0.0}, "dissociation_energy_of_Mo(C6H6)(CO)2⁺_into_these_in_ωB97M-V_eV": 9.45}, {"dissociative attachment": "e⁻ + Mo(C6H6)(CO)2 → Mo(C6H6)(CO)⁻ + CO", "eV": {"ωB97M-V": 1.27, "PBE0-D3(BJ)": 1.47, "r²SCAN-D4": 1.52, "B2GP-PLYP-D3(BJ)": 1.36}, "agreement": "They agree on its sign, and span 0.25 eV (20% of ωB97M-V's).", "of_which_eV": {"zero-point": -0.2, "spin–orbit": -0.01}, "dissociation_energy_of_Mo(C6H6)(CO)2⁻_into_these_in_ωB97M-V_eV": 2.31}, {"ion pair": "e⁻ + Mo(C6H6)(CO)2 → Mo(C6H6)(CO)⁻ + CO⁺ + e⁻", "eV": {"ωB97M-V": 15.49, "PBE0-D3(BJ)": 15.44, "r²SCAN-D4": 15.35, "B2GP-PLYP-D3(BJ)": 15.39}, "agreement": "They agree on its sign, and span 0.14 eV (1% of ωB97M-V's).", "of_which_eV": {"zero-point": -0.2, "spin–orbit": -0.01}}]}], "notes": ["In ωB97M-V the lowest dissociative ionisation here is e⁻ + Mo(C6H6)(CO)2 → Mo(C6H6)(CO)⁺ + CO + 2 e⁻, at 8.15 eV. It's the lowest in the other methods too.", "In ωB97M-V the lowest dissociative attachment here is e⁻ + Mo(C6H6)(CO)2 → Mo(C6H6)(CO)⁻ + CO, at 1.27 eV. Another is lower in r²SCAN-D4."]}, "structures": [{"species": "Mo(C6H6)(CO)2", "spin": "singlet", "spins_relaxed": ["singlet", "triplet"], "electronic_energies_of_other_low_spins_over_this_one_eV": {"triplet": {"ωB97M-V": 0.38, "PBE0-D3(BJ)": 0.38, "r²SCAN-D4": 0.37, "B2GP-PLYP-D3(BJ)": 0.58}}, "in_ωB97X-D3(BJ)": {"parts": [{"part": "Mo", "count": 1, "Hirshfeld_charge_e": 0.32}, {"part": "C6H6", "count": 1, "distances_Å": {"Mo–C": [2.204, 2.204, 2.297, 2.297, 2.298, 2.298]}, "Hirshfeld_charge_e": -0.02}, {"part": "CO", "count": 2, "distances_Å": {"Mo–C": 1.987}, "Hirshfeld_charge_e": -0.15}], "angles_degrees": {"C–Mo–C": [89], "C–Mo–C6H6": [125]}, "zero_point_energy_eV": 3.262, "atoms_Å": "Mo 0.000 0.000 0.000; C 1.629 1.441 0.742; C 1.052 2.000 -0.412; C 0.914 1.210 -1.599; C 1.466 -0.105 -1.643; C 2.153 -0.626 -0.498; C 2.186 0.112 0.698; H 1.666 2.017 1.669; H 0.623 3.003 -0.373; H 0.421 1.623 -2.480; H 1.393 -0.697 -2.556; H 2.567 -1.636 -0.525; H 2.644 -0.317 1.592; C -0.683 -1.774 -0.578; O -1.006 -2.798 -0.999; C -1.756 0.785 -0.498; O -2.721 1.295 -0.872"}}, {"species": "Mo(C6H6)(CO)2⁺", "spin": "doublet", "⟨S²⟩_in_ωB97M-V": 0.75, "spins_relaxed": ["doublet", "quartet"], "electronic_energies_of_other_low_spins_over_this_one_eV": {"quartet": {"ωB97M-V": 0.3, "PBE0-D3(BJ)": 0.31, "r²SCAN-D4": 0.29, "B2GP-PLYP-D3(BJ)": 0.47}}, "starts_relaxed": {"by the learned potential": 48, "by DFT": 5}, "in_ωB97X-D3(BJ)": {"parts": [{"part": "Mo", "count": 1, "Hirshfeld_charge_e": 0.48, "Hirshfeld_spin": 0.8}, {"part": "C6H6", "count": 1, "distances_Å": {"Mo–C": [2.219, 2.219, 2.294, 2.294, 2.332, 2.332]}, "Hirshfeld_charge_e": 0.4, "Hirshfeld_spin": 0.14}, {"part": "CO", "count": 2, "distances_Å": {"Mo–C": 2.07}, "Hirshfeld_charge_e": 0.06, "Hirshfeld_spin": 0.03}], "angles_degrees": {"C–Mo–C": [99], "C–Mo–C6H6": [127]}, "zero_point_energy_eV": 3.257, "atoms_Å": "Mo 0.000 0.000 0.000; C 1.564 1.409 0.911; C 1.120 2.027 -0.268; C 1.078 1.265 -1.471; C 1.628 -0.055 -1.507; C 2.223 -0.616 -0.341; C 2.120 0.078 0.874; H 1.501 1.944 1.862; H 0.725 3.045 -0.245; H 0.641 1.697 -2.374; H 1.609 -0.626 -2.438; H 2.670 -1.612 -0.373; H 2.474 -0.386 1.798; C -0.609 -1.958 -0.288; O -0.841 -3.048 -0.487; C -1.827 0.953 -0.207; O -2.772 1.560 -0.352"}}, {"species": "Mo(C6H6)(CO)2⁻", "spin": "doublet", "⟨S²⟩_in_ωB97M-V": 0.76, "spins_relaxed": ["doublet", "quartet"], "starts_relaxed": {"by the learned potential": 26, "by DFT": 3}, "in_ωB97X-D3(BJ)": {"parts": [{"part": "Mo", "count": 1, "Hirshfeld_charge_e": 0.19, "Hirshfeld_spin": 0.51}, {"part": "C6H6", "count": 1, "distances_Å": {"Mo–C": [2.214, 2.215, 2.283, 2.285, 2.289, 2.289]}, "Hirshfeld_charge_e": -0.53, "Hirshfeld_spin": 0.13}, {"part": "CO", "count": 2, "distances_Å": {"Mo–C": 1.969}, "Hirshfeld_charge_e": -0.33, "Hirshfeld_spin": 0.18}], "angles_degrees": {"C–Mo–C": [85], "C–Mo–C6H6": [133]}, "zero_point_energy_eV": 3.178, "atoms_Å": "Mo 0.000 0.000 0.000; C 1.412 1.492 1.001; C 0.822 2.133 -0.121; C 0.810 1.503 -1.410; C 1.516 0.270 -1.592; C 2.216 -0.310 -0.483; C 2.117 0.252 0.818; H 1.349 1.950 1.990; H 0.238 3.044 0.032; H 0.306 1.980 -2.252; H 1.553 -0.205 -2.575; H 2.705 -1.280 -0.608; H 2.597 -0.239 1.667; C -0.605 -1.804 -0.509; O -0.985 -2.854 -0.865; C -1.907 0.475 -0.138; O -3.041 0.740 -0.279"}}], "notes_on_the_results": {"doubts": ["ωB97M-V lies 0.47 eV outside the other functionals' range for e⁻ + Mo(C6H6)(CO)2 → Mo(C6H6)(CO)⁺ + CO + 2 e⁻ (and over 0.3 eV for 2 more thresholds), so the main value is unsure. In smaller compounds of transition metals where it did so, CCSD(T) usually lay towards the others.", "The singlet of Mo(CO)2 lies too close to its triplet to be sure of its spin."]}, "run_times": ["ωB97X-D3(BJ) relaxations of a neutral species, with its vibrations, and its single points in four functionals and with spin–orbit coupling, and its ions at that structure, its Hartree–Fock orbitals and its dipole in small fields, in PySCF (17 atoms): 1,072 s on 16 vCPUs (AMD EPYC).", "search over the ions' shapes, conformers and spins, with the learned potential OrbMol-v2, 4 runs (5 to 17 atoms): 36 to 138 s each on 4 vCPUs (AMD EPYC).", "ωB97X-D3(BJ) relaxations of a cation, with its vibrations, and its single points in four functionals and with spin–orbit coupling, in PySCF (17 atoms): 1,501 s on 16 vCPUs (AMD EPYC).", "ωB97X-D3(BJ) relaxations of an anion, with its vibrations, and its single points in four functionals and with spin–orbit coupling, in PySCF (17 atoms): 1,804 s on 16 vCPUs (AMD EPYC).", "ωB97X-D3(BJ) relaxations of a neutral species, with its vibrations, and its single points in four functionals and with spin–orbit coupling, and its ions at that structure, its Hartree–Fock orbitals and its dipole in small fields, in PySCF, 3 runs (2 to 12 atoms): 21 to 993 s each on 4 vCPUs (AMD EPYC).", "ωB97X-D3(BJ) relaxations of a cation, with its vibrations, and its single points in four functionals and with spin–orbit coupling, in PySCF, 3 runs (2 to 12 atoms): 26 to 923 s each on 4 vCPUs (AMD EPYC, Intel Xeon).", "ωB97X-D3(BJ) relaxations of an anion, with its vibrations, and its single points in four functionals and with spin–orbit coupling, in PySCF (5 atoms): 1,333 s on 4 vCPUs (AMD EPYC).", "ωB97X-D3(BJ) relaxations of an anion, in PySCF, 2 runs (2 to 12 atoms): 14 to 112 s each on 4 vCPUs (AMD EPYC).", "search over shapes, conformers and spins, with the learned potential OrbMol-v2 (15 atoms): 79 s on 4 vCPUs (Intel Xeon).", "ωB97X-D3(BJ) relaxations of a neutral species, with its vibrations, and its single points in four functionals and with spin–orbit coupling, and its ions at that structure, its Hartree–Fock orbitals and its dipole in small fields, in PySCF (15 atoms): 1,783 s on 8 vCPUs (AMD EPYC).", "ωB97X-D3(BJ) relaxations of a cation, with its vibrations, and its single points in four functionals and with spin–orbit coupling, in PySCF (15 atoms): 1,077 s on 8 vCPUs (AMD EPYC).", "ωB97X-D3(BJ) relaxations of an anion, with its vibrations, and its single points in four functionals and with spin–orbit coupling, in PySCF (15 atoms): 2,084 s on 8 vCPUs (Intel Xeon)."]}